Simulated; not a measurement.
{"formula": "CoCrPaO6", "space_group": "P-1", "property": "magnetic ground state among collinear orders", "method": {"name": "r²SCAN+U (U = 2.3 eV on Co and 1 eV on Cr)", "program": "dft", "known_error": "On oxides and halides with a U in our tests, it told rightly whether a magnet has a net moment or is an antiferromagnet in 158 of 184, missed measured ordered moments by 0.3 μB on average, and gave an order to 10 of 11 that really have none."}, "notes": ["The moments are spins alone, and a site's is that within a sphere whose radius is about 0.4 of its atom's shortest bond.", "A label such as Co2 counts that element's sites, in the structure's order.", "The values with spin–orbit coupling rest on a further run, with no atom moved and the spins started along c. All the others leave it out.", "Few compounds of Pa have been made, so a missing competing phase is likelier than usual.", "In our tests on oxides, the gap in r²SCAN with a U missed measured ones by 0.5 eV on average, and was about as often too wide as too narrow.", "With a U, an order of the d orbitals can distort a crystal far more than it really does."], "caution": "Some of these results are doubtful; see the notes after them.", "structure": {"cell": {"a": 5.08, "b": 5.466, "c": 8.931, "alpha": 94.44, "beta": 101.85, "gamma": 112.57}, "sites": [["Co", "1a", 0, 0, 0], ["Co", "1h", 0.5, 0.5, 0.5], ["Cr", "2i", 0.0258, 0.6395, 0.2265], ["Pa", "2i", 0.283, 0.9424, 0.6649], ["O", "2i", 0.0011, 0.6406, 0.8636], ["O", "2i", 0.1518, 0.1525, 0.4189], ["O", "2i", 0.2177, 0.2064, 0.8532], ["O", "2i", 0.246, 0.53, 0.6622], ["O", "2i", 0.3056, 0.9229, 0.1601], ["O", "2i", 0.3257, 0.7447, 0.4046]], "relaxed_in": "r²SCAN+U (U = 2.3 eV on Co and 1 eV on Cr)", "starting_structure": "a calculated one from the Alexandria database"}, "values": {"magnetic_order": "ferromagnetic", "kind_of_order_is_decided_in_this_method": false, "net_moment_μB_per_formula_unit": 4.0, "magnetisation_T": 0.42, "site_moments_μB": {"Co2": 2.53, "Co1": 2.56, "Cr": 0.88, "Pa": 0.04, "O4": 0.04, "O1": -0.09}, "with_spin_orbit": {"sizes_of_spin_moments_μB": {"Co": 2.54, "Cr": 0.88}, "net_spin_moment_μB_per_formula_unit": 4.0}, "without_it_on_the_same_k_points": {"sizes_of_spin_moments_μB": {"Co": 2.55, "Cr": 0.88}, "net_spin_moment_μB_per_formula_unit": 4.0}, "list_of_orders": [{"order": "parallel spins", "energy_meV_per_magnetic_atom": 0}, {"order": "spins opposed in none of the Co1–Co2 pairs at 4.69 Å, all of the Co2–Co2 pairs at 5.08 Å and none at 5.47 Å", "energy_meV_per_magnetic_atom": 0.1}, {"order": "spins opposed in all of the Co1–Co2 pairs at 4.69 Å, all of the Co2–Co2 pairs at 5.08 Å and none at 5.47 Å", "energy_meV_per_magnetic_atom": 7.6}]}, "ground_state": {"method": "r²SCAN+U", "program": "dft", "energy_above_hull_meV_per_atom": 169}, "notes_on_the_results": {"notes": ["By their coarse meshes of k-points, the list's energies can be several meV off.", "The crystal's relaxation began in space group P-31c with 18 atoms in the primitive cell, and didn't keep that symmetry.", "The magnetic order is undecided, since the lowest states are too close to rank with confidence. One of them has opposed spins and no net moment, and the values are for another. The pairs that O bridges at over 140° are Co–O–Cr at 3.84 Å (174°) and 3.88 Å (149°).", "This is the lowest state found from 32 collinear starts. The list's distances and energies, per Co or Cr atom, are from rougher runs with fewer k-points, on one structure close to the final one. In the rougher runs, an opposed order at +0.1 meV per Co or Cr atom has a gap in r²SCAN+U that is 0.16 eV wider than parallel spins'. The list leaves out further states, from +9.3 up.", "Parallel spins gain 361 meV per Co or Cr atom by a distortion that changes the crystal's symmetry, to which an opposed order led.", "The electrons with a U may settle in several states, and this is the lowest that a search found in this cell. The orbitals with a U have less symmetry than the starting structure, and the atoms were free to follow."]}}